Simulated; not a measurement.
{"formula": "LaRuIn4", "space_group": "Pmma", "property": "optical response and colour of a metal", "method": {"name": "r²SCAN", "program": "dft", "known_error": "In our tests on 21 metals, its reflectance near 633 nm missed the measured one by 4 percentage points in the median, but by 19 to 28 in copper, TiN and AuAl₂, and in an earlier test by 38 in VN."}, "notes": ["The spectrum is that of independent particles, without local fields or spin–orbit coupling. The free electrons' damping isn't calculated, but taken as 0.1 eV. The transitions between bands are smeared by 0.1 eV, and their lifetimes, which would smooth peaks and dips, are left out.", "A reflectance is a flat surface's at normal incidence, and the colour is that of its mirror reflection in daylight. They and ε are means over polarisations. The film is free-standing and has that mean ε, and the sunlight is AM1.5G. The sphere is far smaller than the wavelength, and a value for a range is a mean over photon energy.", "r²SCAN misplaces the f levels of La, so the transitions from or to them are unreliable.", "The lowest plasmon is taken as the first energy at which ε₁ rises through zero with an ε₂ under 2, or under 5 if that zero is sharp. The strongest peak of energy loss can lie far higher. Over 8 eV ε₁ often grazes zero, so the plasmon can be many eV wide, and another zero could have counted. Its energy hasn't been tested against measurement."], "structure": {"cell": {"a": 8.51, "b": 4.439, "c": 7.486}, "sites": [["La", "2e", 0.25, 0, 0.3913], ["Ru", "2e", 0.25, 0, 0.7973], ["In", "2a", 0, 0, 0], ["In", "2f", 0.25, 0.5, 0.053], ["In", "4j", 0.0646, 0.5, 0.6882]], "relaxed_in": "r²SCAN", "starting_structure": "a calculated one from the Alexandria database"}, "values": {"unscreened_plasma_energy_of_free_electrons_eV": 3.27, "least_unscreened_plasma_energy_over_polarisations_eV": 2.88, "polarisation_of_plasmon_and_onset": "along b", "lowest_plasmon_eV": 12.37, "interband_onset_eV": null, "reflectance_percent": {"450 nm": 50, "550 nm": 52, "633 nm": 56, "650 nm": 56}, "permittivity_at_633_nm": {"ε1": 0.83, "ε2": 24}, "interband_ε2": {"0.5 eV": 20, "0.75 eV": 20, "1 eV": 23, "1.25 eV": 35, "1.5 eV": 32, "2 eV": 23, "3 eV": 17, "5 eV": 9.5}, "colour_CIELAB": {"L*": 78, "a*": 2, "b*": 2, "C*": 3}, "sunlight_absorbed_by_an_opaque_piece_percent": 45, "daylight_through_a_10_nm_film_percent": 22, "width_of_hyperbolic_range_eV": 0.0, "absorption_of_a_small_sphere_in_water_um2_per_um3": {"400 to 700 nm": 13, "700 to 1350 nm": 3.8}, "mean_interband_ε2_from_800_to_2500_nm": 26}, "ground_state": {"method": "r²SCAN", "program": "dft", "energy_above_hull_meV_per_atom": 0, "magnetic_order": "none"}, "notes_on_the_results": {"notes": ["The free electrons' plasma energy is 3.27 eV (2.9 along a, 3.8 along b and 3.1 along c). The plasmon is given for light polarised along b, where the crystal conducts best. That polarisation's ε₁ first rises through zero at 0.75 eV, but with an ε₂ of 20 that is too damped to count as a plasmon. The lowest zero that is sharp, or has little loss, is the plasmon at 12.37 eV.", "Up to 8 eV, the mean ε₂ of the transitions between bands has a local peak of 35 at 1.3 eV. For light polarised along b, the ε₂ of the transitions between bands is already over 1 at 0.3 eV, the lowest energy that is looked at, so no onset is given. A clear window, in which it stays under 1 just above the plasmon, is looked for only where the plasmon lies under 5 eV.", "At 633 nm, by axis, ε is −0.09 + 23i along a, 3.5 + 21i along b and −0.95 + 27i along c. Depending on the polarisation, it reflects 56% along a, 52% along b and 59% along c, a contrast of 7 points.", "The absorption of a small sphere of it in water has no strong, clear peak between 0.5 and 5 eV, but rises to 57 μm² per μm³ by 5 eV. The sphere's plasmon needs ε₁ near −3.5 and a small ε₂.", "From 2.85 eV to 3.51 eV, ε₁ is negative for one polarisation and positive for another, and that is the widest of several such stretches. But to count as hyperbolic it has to be larger in size than ε₂ in both, and no such range is 0.05 eV wide. Within that stretch it comes nearest at 2.94 eV, where ε is 0.79 + 16i along a, −1.1 + 18i along b and 1.3 + 19i along c."]}, "run_times": {"this_property": ["r²SCAN single point with independent-particle optics (12 atoms, 224 k-points, 112-point k-mesh for the optics, 193 bands, k·p interpolation between the k-points): 2.6 min on 4 vCPUs (AMD EPYC)."]}}